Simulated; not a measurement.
{"material": "Fd-3m C(111) on I4₁/amd Mo₂N(100)", "what": "A dielectric film's permittivity, and the inverse capacitance of its ideal interface, calculated in r²SCAN+rVV10", "check_against_measurements": "The interface capacitance from this method failed its check against measurements, so it is only an ideal, abrupt interface's and shouldn't be taken for a real device's. On six measured capacitors it did worse than guessing, being about 60 m²/F too low for two of amorphous Al₂O₃, for which sapphire stood in, and from 7 too low to 9 too high for the others. The permittivities were far better than guessing, but also missed the bars that were set beforehand: the static one through a few crystals with soft modes, and the electronic one narrowly.", "cell": {"method": "Both lattices are from r²SCAN+rVV10 in VASP, and the electrode is strained to fit the film. This is the pair's smallest fit, whose faces needn't be those that would grow. The learned potential PET-MAD, with D3's dispersion, relaxed 32 placings and chose the endings and how the two lie. r²SCAN+rVV10 in our DFT code then relaxed the stack to 0.01 eV/Å, within any symmetry that it nearly had, and with the electrode's last 3 Å held where that potential left it. The DFT runs have no spin. It wasn't searched for unstable modes, and nothing tests whether the two would react.", "film": {"bulk_lattice_lengths_A": [3.559, 3.559, 3.559], "atoms": 138, "thickness_between_outer_atoms_A": 22.2, "plane_at_the_interface_before_relaxing": "6 C"}, "electrode": {"bulk_lattice_lengths_A": [4.255, 4.255, 7.913], "atoms": 30, "thickness_between_outer_atoms_A": 9.0, "plane_at_the_interface_before_relaxing": "4 Mo and 2 N", "strain_in_the_plane": "+2.4% and −4.6%"}, "shortest_distance_across": "2.24 Å, from the electrode's Mo to the film's C"}, "warnings": ["Hydrogen closes the film's outer face."], "definitions": "The permittivity is along the film's normal. For a film of thickness t, 1/C per area is t/(ε ε₀) plus this one interface's inverse capacitance, and a capacitor's other interface adds its own. t counts from where the film would begin if all its atoms had the density of its middle, and each Å by which that plane is moved into the film adds 11.29/ε m²/F. A negative value only means that the film acts thinner than t. The added oxide thickness is the same quantity in Å of SiO₂. The electrode's imperfect screening is included. A small part of that, the Fermi level's rise within its bands, was worked out from its levels outside the program. Here t counts from 1.08 Å above the electrode's highest atom. Our DFT code's own output counts t from the input's dielectric_boundary, midway between the two sides, and lacks that small part, so it prints another value.", "with_relaxed_ions": {"method": "r²SCAN+rVV10, on 6×4 k-points with 0.15 eV of Gaussian smearing. A charged sheet over the film draws in 3×10¹² electrons per cm², and the values come from a straight line through the potential's change in the film. The ions relax in its field, at 0 K, with the film free along its normal and in shear but clamped in its plane. Constant forces cancel those that the first relaxation left.", "program": "Our DFT code (PAW, 500 eV)", "known_error": "The permittivity was a median of 4% from measurements at room temperature, on 39 crystals, but four of the five measured above 30 came out 18 to 110% too high. The inverse capacitance failed its check, and in trials on about 40 stacks a thicker film, a tighter relaxation or an electrode's finer k-mesh moved it by up to 0.8 m²/F, but for one that then fell into another structure.", "warnings": ["Some of these results are doubtful; see the notes after them."], "why_null": "The film is too thin or uneven for one permittivity, which varies by 5% in its middle. The inverse capacitance's own estimated error is 1.1 m²/F.", "errors_from_the_lines_bend_and_any_leak_alone": {"permittivity": 0.3, "inverse_capacitance_m2_per_F": 1.0}, "static_permittivity": null, "inverse_interface_capacitance_m2_per_F": null, "added_oxide_thickness_A": null, "notes_on_the_results": {"warnings": ["The gate stack's results may be inaccurate because the permittivity varies by 4.8% near the middle of the film. Use a thicker film of one material."]}}, "with_frozen_ions": {"method": "r²SCAN+rVV10, on 6×4 k-points with 0.15 eV of Gaussian smearing. A charged sheet over the film draws in 3×10¹² electrons per cm², and the values come from a straight line through the potential's change in the film. The ions are frozen.", "program": "Our DFT code (PAW, 500 eV)", "known_error": "The permittivity was 5% too high on average, against 36 measured crystals. This inverse capacitance wasn't compared with measurements. A k-mesh twice as fine moved it by up to 0.3 m²/F on ten electrodes. VASP repeated it within 0.5 on five of the six stacks that had a value in both codes.", "warnings": ["Some of these results are doubtful; see the notes after them."], "why_null": "The film is too thin or uneven for one permittivity, which varies by 5% in its middle. The inverse capacitance's own estimated error is 1.1 m²/F.", "errors_from_the_lines_bend_and_any_leak_alone": {"permittivity": 0.3, "inverse_capacitance_m2_per_F": 1.0}, "electronic_permittivity": null, "inverse_interface_capacitance_m2_per_F": null, "added_oxide_thickness_A": null, "notes_on_the_results": {"warnings": ["The gate stack's results may be inaccurate because the permittivity varies by 4.8% near the middle of the film. Use a thicker film of one material."]}}, "bulk_crystal": {"method": "The dielectric response of the film's bulk crystal in r²SCAN+rVV10, along the film's normal, at 0 K and in a fixed cell", "program": "our DFT code", "known_error": "Against measurements, the electronic value was 5% too high on average (41 crystals). The static one was a median of 5% off (43), but up to 60% too high where a mode is soft, and over three times too high in rutile.", "pressure_at_this_lattice_GPa": -0.5, "static_permittivity": 5.79, "electronic_permittivity": 5.79}, "structure": {"about": "As relaxed above. The first 138 atoms are the film's.", "cell_in_the_plane_A": [[0.0, 4.359], [-7.549, 0.0]], "symbols": "C C C C C C C C C C C C C C C C C C C C C C H C C C C C C C C C C C C C C C C C C C C C C H C C C C C C C C C C C C C C C C C C C C C C H C C C C C C C C C C C C C C C C C C C C C C H C C C C C C C C C C C C C C C C C C C C C C H C C C C C C C C C C C C C C C C C C C C C C H Mo Mo Mo Mo N N Mo Mo Mo Mo N N Mo Mo Mo Mo N N Mo Mo Mo Mo N N Mo Mo Mo Mo N N", "positions_A": "-5.03 -0.22 37.90; -3.77 0.51 37.42; -3.77 0.51 35.87; -5.03 1.23 35.36; -5.03 1.23 33.82; -5.03 -0.22 33.30; -5.03 -0.22 31.76; -3.77 0.51 31.25; -3.77 0.51 29.71; -5.03 1.23 29.19; -5.03 1.23 27.65; -5.03 -0.22 27.14; -5.03 -0.22 25.60; -3.77 0.51 25.09; -3.78 0.51 23.55; -5.03 1.23 23.03; -5.03 1.23 21.49; -5.03 -0.22 20.97; -5.03 4.14 19.42; -3.77 0.51 18.90; -3.76 0.50 17.31; -5.04 1.21 16.85; -5.03 -0.22 39.01; -6.29 1.96 37.90; -5.03 2.69 37.42; -5.03 2.69 35.87; -6.29 3.41 35.36; -6.29 3.41 33.82; -6.29 1.96 33.30; -6.29 1.96 31.76; -5.03 2.69 31.25; -5.03 2.69 29.71; -6.29 3.41 29.19; -6.29 3.41 27.65; -6.29 1.96 27.14; -6.29 1.96 25.60; -5.03 2.69 25.09; -5.03 2.69 23.55; -6.29 3.41 23.03; -6.29 3.41 21.49; -6.29 1.96 20.98; -6.29 1.96 19.43; -5.04 2.68 18.90; -5.04 2.67 17.31; -6.33 3.41 16.91; -6.29 1.96 39.01; -2.52 -0.22 37.90; -1.26 0.51 37.42; -1.26 0.51 35.87; -2.52 1.23 35.36; -2.52 1.23 33.82; -2.52 -0.22 33.30; -2.52 -0.22 31.76; -1.26 0.51 31.25; -1.26 0.51 29.71; -2.52 1.23 29.19; -2.52 1.23 27.65; -2.52 -0.22 27.14; -2.52 -0.22 25.60; -1.26 0.51 25.09; -1.26 0.51 23.55; -2.52 1.23 23.03; -2.52 1.23 21.49; -2.52 -0.22 20.98; -2.52 4.14 19.43; -1.25 0.51 18.96; -1.25 0.53 17.42; -2.47 1.23 16.91; -2.52 -0.22 39.01; -3.77 1.96 37.90; -2.52 2.69 37.42; -2.52 2.69 35.87; -3.77 3.41 35.36; -3.77 3.41 33.82; -3.77 1.96 33.30; -3.77 1.96 31.76; -2.52 2.69 31.25; -2.52 2.69 29.71; -3.77 3.41 29.19; -3.77 3.41 27.65; -3.77 1.96 27.14; -3.77 1.96 25.60; -2.52 2.69 25.09; -2.52 2.69 23.55; -3.78 3.41 23.03; -3.78 3.41 21.49; -3.78 1.96 20.97; -3.78 1.96 19.42; -2.51 2.69 18.93; -2.50 2.69 17.35; -3.76 3.39 16.85; -3.77 1.96 39.01; -7.55 -0.22 37.90; -6.29 0.51 37.42; -6.29 0.51 35.87; -7.55 1.23 35.36; 0.00 1.23 33.82; 0.00 -0.22 33.30; 0.00 -0.22 31.76; -6.29 0.51 31.25; -6.29 0.51 29.71; 0.00 1.23 29.19; 0.00 1.23 27.65; 0.00 -0.22 27.14; 0.00 -0.22 25.60; -6.29 0.51 25.09; -6.29 0.51 23.55; 0.00 1.23 23.04; 0.00 1.23 21.50; 0.00 -0.22 20.99; -7.55 -0.22 19.45; -6.30 0.51 18.93; -6.30 0.51 17.35; -0.01 1.26 16.88; -7.55 -0.22 39.01; -1.26 1.96 37.90; -7.55 2.69 37.42; -7.55 2.69 35.87; -1.26 3.41 35.36; -1.26 3.41 33.82; -1.26 1.96 33.30; -1.26 1.96 31.76; 0.00 2.69 31.25; 0.00 2.69 29.71; -1.26 3.41 29.19; -1.26 3.41 27.65; -1.26 1.96 27.14; -1.26 1.96 25.60; 0.00 2.69 25.09; 0.00 2.69 23.55; -1.26 3.41 23.04; -1.26 3.41 21.50; -1.26 1.96 20.99; -1.26 1.96 19.45; -0.01 2.69 18.96; -0.01 2.71 17.42; -1.25 3.44 16.88; -1.26 1.96 39.01; -5.41 0.69 6.27; -3.40 2.87 6.27; -7.43 2.87 6.40; -1.38 0.69 6.40; -5.48 2.86 6.00; -3.32 0.68 6.00; -1.82 2.87 8.40; -6.99 0.69 8.40; -3.59 0.68 8.26; -5.21 2.86 8.26; -1.53 0.69 8.42; -7.27 2.87 8.42; -5.51 0.70 10.53; -3.30 2.88 10.53; -7.37 2.89 10.57; -1.43 0.71 10.57; -5.33 2.87 10.36; -3.48 0.69 10.36; -1.74 2.85 12.66; -7.07 0.67 12.66; -3.59 0.62 12.62; -5.22 2.80 12.62; -1.54 0.71 12.83; -7.26 2.89 12.83; -5.39 0.73 14.69; -3.42 2.91 14.69; -7.40 2.83 15.02; -1.41 0.65 15.02; -5.42 2.87 14.60; -3.38 0.69 14.60"}, "run_times": ["structure search with the learned potential PET-MAD and D3 (168 atoms): 847 s on 16 vCPUs (AMD EPYC).", "r²SCAN+rVV10 relaxation of the stack in our DFT code (168 atoms): 560 s on 16 vCPUs (AMD EPYC).", "r²SCAN+rVV10 gating of the stack with frozen ions in our DFT code (168 atoms): 568 s on 16 vCPUs (AMD EPYC).", "r²SCAN+rVV10 gating of the stack with relaxed ions in our DFT code (168 atoms): 964 s on 32 vCPUs (AMD EPYC).", "r²SCAN+rVV10 dielectric response of the bulk crystal in our DFT code (2 atoms): 11 s on 16 vCPUs (AMD EPYC)."]}